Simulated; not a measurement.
{"film": "amorphous In–Ga–Zn oxide (In:Ga:Zn = 1:1:4)", "defect": "a proton", "series": "Protons in whole cells of amorphous In–Ga–Zn oxides, from film to film", "method": "Plane-wave PAW DFT in our DFT code, at the one k-point (¼, ¼, ¼) and at the film's own fixed lattice. r²SCAN found the structures, with the middle of a smooth cutoff at 330 eV in the searches and then at 540 eV. HSE06, DD-PBE0 and HISS are single points at those structures, at 510 eV. DD-PBE0 has 1/ε∞ = 0.272 of exact exchange, by the film's calculated ε∞, and HISS is a double range-separated hybrid. An even number of electrons was relaxed without spin, and then tested for a lower magnetic state in r²SCAN, but not in the hybrids. \"HSE06, relaxed\" has each structure converged again in HSE06. The search alone was at the k-point (½, ½, ½). A site is named by the metals about its O in the perfect film. The proton was relaxed from three starts on every O, and from more on the lower ones, with no anneal of the film. The hydride was relaxed in holes throughout the cell, and again about the lowest. A minimum or a hop wasn't kept if its atoms that move over 0.5 Å are 20 or more, and form a chain across the cell, and so join their own images. A glass can relax for good when it's disturbed. So at low or limiting minima the defect was undone and the film relaxed, and any gain of over 0.05 eV was added back there, and at each minimum that is nearer to that film than to the first. That test can miss a gain, so a low site may still owe some of its depth to one. It can also find a gain that a form hadn't taken, which puts that form too high. At −1, H was also searched throughout the cell as a hydroxyl beside two electrons that metals trap, mostly by drawing two metals together as the O between them made way. That search was at (¼, ¼, ¼), and passed over any form whose undoing left the glass itself lower. Each such form has its own correction for images. It had no hops, so how fast it arises is unknown. The table's energies are r²SCAN single points at 540 eV on the search's structures. An O's lowest minimum may also be one that the search for hops came upon, and the low sites were searched hardest. The cell's lowest were relaxed again at 540 eV. A linear fit of ours, of the hybrids' energies to interatomic distances, then picked any further minima of charge +1 that a hybrid might put under the lowest, and up to three of those were converged too. One was passed over if it lay in another relaxed film, or if its own or a neighbour's undoing showed a gain in r²SCAN, or by that fit one of over half its depth in a hybrid. No value is the fit's. A formation energy has the Fermi level at the same method's conduction edge, with the atoms at rest, counts O from ½O₂ and H from ½H₂, and has Kumagai and Oba's correction for a charge's images, as the mean over the cell's converged structures at that charge. The level is the Fermi level at which the lowest forms that were found at the two charges tie, wherever they lie in the cell. It's counted from that edge, so one in the gap is negative. Lengths, charges and harmonic wavenumbers are r²SCAN's. In, Ga and Zn count as bonded to O within 2.65, 2.35 and 2.5 Å, and to H within 2.45, 2.2 and 2.25. A bond to O is broken or made if it passes that by 0.15 Å on both sides.", "film's_making": "The film is modelled by 6 cubic, periodic and stoichiometric cells of 156 atoms, with no surface and no hydrogen of their own. A learned potential cooled each from a melt, at 10 K/ps from 1,900 to 700 K, at no pressure. 2 more of this film's cells were dropped for beginning to crystallise. r²SCAN relaxed the cells to zero pressure, though a cube keeps a shear stress of about 1 GPa, and aged them: it put a vacancy (neutral, and +2) or a proton at each O, or a hydride beside each metal atom, relaxed, undid that and relaxed again, and kept any form that was over 0.04 eV lower with no O–O or metal–metal bond. A wider search can still find lower ones. A sputtered or ALD film isn't made so, and its structure may differ.", "known_errors": "In six cells of different compositions, r²SCAN's search for the proton went on with more starts at every O and about 70% more hops, which lowered the lowest site in one, by 0.06 eV. An anneal by a learned potential, of 32 ps at up to 900 K, then led to a deeper site in two, by 0.12 and 0.18 eV (9 and 15% of the long-range barrier), or in all six, by up to 0.5, if changes that span the cell count. None of those cells was of lowered density. Some of a site's depth in a hybrid may be a gain of the film's that r²SCAN lacks. The remaining tests were of defects at single sites in such films. Forms in five compositions were relaxed again in cells eight times as large, in r²SCAN at the lower cutoff and with no new search. Some bare vacancies then gave their electrons to the band, and fell by 0.4 to 1.5 eV (30% of r²SCAN's gap or more), so the small cell can hold forms that a film wouldn't. They were all three neutral ones whose filled level lay within 0.3 eV of the conduction edge, three of 13 from there to 0.7, and seven of nine at +1 within 0.6, but none of 13 deeper forms. With electrons kept at the defect, 39 levels moved by 0.05 eV (root mean square; 4% of that gap), and 81 formation energies by 0.06, but 20 others, in which more than five atoms move over 0.5 Å, by 0.18 (15%). At the same structures, 16 r²SCAN levels differed in VASP by 0.04 eV, and 40 formation energies by 0.07 (root mean squares; 3 and 5% of the gap). From each method's conduction edge, 29 levels lay on average 0.57 eV higher in r²SCAN than in the RPA with G₀W₀'s edge, and 0.40 higher in HSE06 (19 and 14% of G₀W₀'s gap). DD-PBE0's and HISS's differed from the RPA's by 2 and 5% of it (root mean squares), though their gaps are 17% wider. Those tests were made before the hydroxyl was searched at −1. With about twice the starts its energy stayed within 0.05 eV at 17 of 24 sites, fell at six, by up to 0.3 eV (about 25% of r²SCAN's gap), and rose at one, by 0.4. A site then also starts from the whole cell's other minima, which lowered about one in eight, by a median of 0.3 eV and up to 1.2. Others may be missed by as much. In cells eight times as large, 20 forms with two electrons trapped beside one H were relaxed again too. Five of the nine whose filled level lay over r²SCAN's conduction edge or within 0.3 eV of it gave them to the band, but none of 11 deeper ones. With their electrons kept, their levels moved by 0.05 eV (root mean square; 3% of r²SCAN's gap). With the hydroxyl, 13 r²SCAN levels differed in VASP by 0.02 eV (2% of the gap), and 11 lay on average 0.57 eV over the RPA's, HSE06's 0.36 over, DD-PBE0's 0.04 under and HISS's 0.06 over (19, 12, 1 and 2% of G₀W₀'s gap). The correction for images puts its whole charge at the H, which by a model of two point charges lowers its level by about 0.02 eV.", "lab_check": "We found no measured thermodynamic level or formation energy of this defect in an amorphous film, so those and their trends with composition are unchecked. r²SCAN and HSE06 make H a shallow donor in crystalline ZnO, In₂O₃ and β-Ga₂O₃, as H or muonium is observed to be, while DD-PBE0 and HISS put its (+1/−1) level 0.3 eV under β-Ga₂O₃'s conduction edge. In dense amorphous InGaZnO₄ each method makes the lowest H⁺ stabler than the lowest H⁻ up to the conduction edge, in all eight cells, and in HSE06 no neutral atom was stable at any of 58 sites, as measured carriers and muons imply. A hydroxyl beside two trapped electrons, which was searched after that check, is stabler than the cell's lowest H⁺ at the edge in one of them in DD-PBE0 and HISS, and in none in r²SCAN or HSE06. With no bar set, H⁻'s filled level there (at the 50 or so sites where it stood out from the valence band) was on average 27% shallower in HSE06 than a measured state that grows with H but may be OH's, and 3 to 6% deeper in HISS and DD-PBE0. Five of hydrogen's harmonic wavenumbers in crystalline ZnO and In₂O₃ were 5.3% from measured ones in r²SCAN (root mean square, with the stretches' anharmonicity taken out), which just misses our bar of 5%. HSE06's gap of amorphous InGaZnO₄ is 21% under measured ones, and DD-PBE0's and HISS's are 8 to 9% over.", "cell": {"name": "cell 3", "atoms": "In12 Ga12 Zn48 O84", "side_Å": 12.46, "film's_density_g/cm³": 5.7, "defects_per_cm³": "5e+20"}, "table_in_r²SCAN": {"columns": "the O and its metals; and at its lowest minimum, H's distances to that O and to the next in Å, the furthest move of an atom of the film in Å, and the energy. Energies are in eV, over the table's lowest.", "rows": ["72 InZn3 0.987 1.77 1.1 0.93", "73 InGaZn2 1.001 1.75 0.6 0.49", "74 InGaZn2 0.973 2.50 0.5 1.32", "75 GaZn3 0.968 2.15 0.5 0.67", "76 GaZn3 1.004 1.71 0.6 0.95", "77 InGaZn2 1.006 1.66 0.9 1.44", "78 InGa2Zn 1.030 1.49 0.8 0.94", "79 Zn4 0.974 2.09 1.4 0.73", "80 In2Zn2 0.977 2.12 1.9 0.91", "81 InZn3 0.993 1.78 0.8 0.35", "82 Zn4 0.974 2.28 0.8 0.44", "83 InGaZn 0.972 2.43 0.4 0.55", "84 InGaZn 0.993 1.65 1.0 0.40", "85 InGaZn 1.031 1.54 0.5 0.95", "86 Ga2Zn 0.968 2.79 0.8 0.75", "87 Zn4 0.996 1.60 0.8 0.58", "88 GaZn2 0.973 2.40 0.6 0.72", "89 GaZn3 0.974 2.01 0.4 0.75", "90 Zn4 0.971 2.58 1.0 0.72", "91 InGaZn 1.013 1.58 0.2 1.06", "92 Zn4 0.975 2.18 0.8 0.98", "93 In2Zn2 0.975 1.91 0.5 0.78", "94 InGaZn2 0.989 1.86 0.3 0.81", "96 InZn3 1.035 1.47 1.6 0.00", "97 InZn3 0.970 2.13 1.4 0.76", "98 InZn3 0.978 2.02 1.6 0.79", "99 GaZn2 0.976 2.55 0.7 0.52", "100 In2GaZn 1.016 1.61 0.9 0.88", "101 InZn3 0.986 1.71 1.1 0.31", "102 GaZn2 0.970 2.36 0.2 0.59", "103 InZn3 0.979 2.00 0.7 0.98", "104 InZn3 0.974 2.51 0.9 0.77", "105 In2Zn2 1.030 1.57 1.0 0.97", "106 Zn4 0.996 1.80 0.6 0.98", "107 In2Zn2 1.046 1.47 0.7 0.51", "108 In2GaZn 1.003 1.68 1.1 0.81", "109 InZn3 1.044 1.49 1.1 0.86", "110 In2GaZn 0.980 2.29 0.5 1.26", "111 Zn4 0.992 1.68 0.5 0.53", "112 GaZn3 0.987 1.96 1.1 1.07", "113 GaZn3 1.003 1.59 0.9 0.82", "114 Ga2Zn2 0.971 2.49 0.5 1.15", "115 Ga2Zn 0.993 1.88 0.6 0.94", "116 InGaZn2 0.995 1.77 0.5 1.31", "117 InGaZn 0.987 1.97 0.4 0.56", "118 In2Zn2 0.969 2.22 0.8 0.38", "119 Zn4 0.988 1.87 1.1 0.55", "120 Zn4 0.977 2.16 1.4 0.69", "121 GaZn2 0.968 2.46 0.2 0.66", "122 InZn3 0.992 1.80 1.9 0.00", "123 InZn3 0.975 2.11 1.4 0.54", "124 In2Zn2 0.985 1.95 0.5 1.26", "125 GaZn3 1.000 1.75 0.7 0.66", "126 InGaZn2 0.973 2.20 1.0 1.14", "127 InGaZn 0.979 2.03 0.5 0.77", "128 InZn3 1.015 1.59 0.8 0.75", "129 Ga2Zn 0.976 2.54 0.5 1.34", "130 Zn4 0.982 1.95 0.5 1.29", "131 GaZn2 0.978 2.20 0.2 0.82", "132 InGaZn 0.975 2.40 0.2 0.81", "133 Ga2Zn 0.992 2.04 0.8 1.10", "134 InZn2 0.981 1.98 1.0 0.28", "135 GaZn3 0.989 1.71 0.7 0.91", "136 Ga3 0.996 1.77 0.3 1.78", "137 InGaZn 0.971 2.65 0.6 0.81", "138 GaZn3 1.003 1.62 0.7 1.16", "139 InZn3 1.039 1.46 0.9 0.57", "140 Zn4 0.966 2.29 1.2 0.14", "141 Zn4 0.973 2.24 1.1 0.52", "142 In2GaZn 1.022 1.51 0.5 1.06", "143 InGaZn2 0.983 1.82 0.4 1.33", "144 InZn3 1.007 1.67 0.7 1.01", "145 GaZn2 1.066 1.52 1.0 0.49", "146 InZn3 1.004 1.59 0.9 0.88", "147 In2Zn2 0.992 1.75 0.5 0.77", "148 In3Zn 0.973 2.04 2.0 0.38", "149 InZn3 0.987 1.97 0.5 0.80", "150 InZn3 1.010 1.60 0.9 1.00", "151 Zn4 0.992 1.73 0.9 0.47", "152 In2Zn 1.045 1.54 2.0 0.23", "153 GaZn3 1.011 1.57 0.6 1.28", "154 Zn4 0.987 1.90 0.8 0.02", "155 InZn3 0.979 2.06 0.9 0.85"], "mean_eV": 0.78, "standard_deviation_eV": 0.34, "mean_by_metals_eV": {"Zn4": "0.62 at 14 sites", "GaZn2": "0.63 at 6 sites", "InZn3": "0.67 at 18 sites", "InGaZn": "0.74 at 8 sites", "In2Zn2": "0.80 at 7 sites", "GaZn3": "0.92 at 9 sites", "In2GaZn": "1.00 at 4 sites", "Ga2Zn": "1.03 at 4 sites", "InGaZn2": "1.12 at 7 sites"}}, "O_on_which_no_minimum_was_kept": {"In2GaZn": 1}, "cell's_gap_eV": {"r²SCAN": 1.22, "HSE06": 2.38, "DD-PBE0": 3.29, "HISS": 3.27, "HSE06, relaxed": 2.44}, "lowest_at_charge_+1": [{"site": "O 96 (InZn3)", "its_metals_in_the_perfect_film_(and_how_many_O_each_has)": "Zn at 1.92 Å (4 O), Zn at 1.99 Å (5 O), Zn at 2.11 Å (5 O), In at 2.19 Å (5 O)", "hydrogen_is": "a hydroxyl", "hydrogen": [{"nearest_O_Å": 1.035, "next_O_Å": 1.47, "between_those_O_Å": 2.5, "nearest_O's_metals": "Zn at 1.97 Å (4 O), Zn at 2.09 Å (5 O), In at 2.18 Å (5 O)", "Bader_charge_e": 0.63}], "H's_wavenumbers_cm⁻¹": [2374, 1266, 1193], "film's_change": {"furthest_move": "Zn by 1.55 Å", "move_over_0.5_Å": "4 Zn and 2 O", "bonds_broken": "5 Zn–O", "bonds_made": "5 Zn–O"}, "atoms_within_3.5_Å_xyz": "H 0.00 0.00 0.00; O -0.69 -0.47 0.61; O 0.82 0.55 -1.10; Zn -0.86 0.49 -2.07; Zn -0.55 -2.37 0.11; In 0.01 0.02 2.62; Zn -2.64 0.26 0.78; O 1.96 0.21 2.13; Zn 0.76 2.53 -1.26; O -2.45 1.15 -1.10; In 2.68 -0.35 -1.52; Zn 2.36 1.80 1.27; O -0.14 2.17 2.69; O 0.68 -3.04 1.55", "formation_energy_eV": {"r²SCAN": -1.14, "HSE06": -0.93, "DD-PBE0": -0.55, "HISS": -0.61, "HSE06, relaxed": -0.9}}, {"site": "O 122 (InZn3)", "its_metals_in_the_perfect_film_(and_how_many_O_each_has)": "Zn at 1.95 Å (5 O), Zn at 2.02 Å (4 O), Zn at 2.05 Å (4 O), In at 2.09 Å (5 O)", "hydrogen_is": "a hydroxyl", "hydrogen": [{"nearest_O_Å": 0.991, "next_O_Å": 1.81, "between_those_O_Å": 2.77, "nearest_O's_metals": "Zn at 2.04 Å (5 O), Zn at 2.05 Å (4 O), In at 2.14 Å (5 O)", "Bader_charge_e": 0.62}], "H's_wavenumbers_cm⁻¹": [3227, 1157, 897], "film's_change": {"furthest_move": "Zn by 1.95 Å", "move_over_0.5_Å": "3 Zn and 2 O", "bonds_broken": "6 Zn–O", "bonds_made": "1 In–O and 5 Zn–O"}, "atoms_within_3.5_Å_xyz": "H 0.00 0.00 0.00; O -0.03 0.19 -0.97; O 0.62 -0.15 1.70; O -2.07 -0.83 0.44; In 1.83 -0.74 -1.50; Zn -2.00 -0.02 -1.49; Zn -0.29 2.20 -1.22; Zn 0.61 1.75 1.89; In -1.13 -0.87 2.46; O 2.95 0.21 0.03; O 0.42 2.94 0.36; O 1.94 -2.31 -0.07; In 2.49 -1.11 1.71; Zn -1.89 -2.71 0.11", "formation_energy_eV": {"r²SCAN": -1.14, "HSE06": -0.85, "DD-PBE0": -0.46, "HISS": -0.46, "HSE06, relaxed": -0.82}}, {"site": "O 154 (Zn4)", "its_metals_in_the_perfect_film_(and_how_many_O_each_has)": "Zn at 1.94 Å (4 O), Zn at 1.94 Å (4 O), Zn at 1.94 Å (4 O), Zn at 2.27 Å (5 O)", "hydrogen_is": "a hydroxyl", "hydrogen": [{"nearest_O_Å": 0.987, "next_O_Å": 1.9, "between_those_O_Å": 2.87, "nearest_O's_metals": "Zn at 2.05 Å (4 O), Zn at 2.05 Å (4 O), Zn at 2.15 Å (4 O)", "Bader_charge_e": 0.61}], "H's_wavenumbers_cm⁻¹": [3333, 1025, 972], "film's_change": {"furthest_move": "O by 0.85 Å", "move_over_0.5_Å": "1 O", "bonds_broken": "1 Zn–O"}, "atoms_within_3.5_Å_xyz": "H 0.00 0.00 0.00; O 0.61 -0.62 0.47; O -1.00 1.46 -0.68; Zn 2.43 -0.32 -0.43; Zn 0.86 0.20 2.34; Zn -0.42 -2.50 0.35; Zn -0.45 2.54 0.88; O -0.73 1.36 2.53; O -2.24 -1.97 -0.15; Ga -2.84 1.32 -0.75; Zn -0.30 2.30 -2.28; O 2.19 -1.36 -2.04; Zn -2.31 -1.41 -1.91; O 3.01 1.45 -0.79; O -0.94 -2.44 2.24; In -2.66 -1.30 1.76", "formation_energy_eV": {"r²SCAN": -1.12, "HSE06": -0.94, "DD-PBE0": -0.56, "HISS": -0.61, "HSE06, relaxed": -0.91}}], "lowest_H⁻_at_charge_−1,_from_150_starts": [{"hydrogen_is": "H on metal", "hydrogen": [{"nearest_O_Å": 2.722, "its_metals": "Zn at 1.63 Å (3 O), Zn at 1.98 Å (4 O)", "Bader_charge_e": -0.45}], "H's_wavenumbers_cm⁻¹": [1489, 807, 607], "film's_change": {"furthest_move": "O by 0.93 Å", "move_over_0.5_Å": "1 O", "bonds_broken": "2 Zn–O"}, "atoms_within_3.5_Å_xyz": "H 0.00 0.00 0.00; Zn 0.25 1.20 1.07; Zn -1.79 -0.56 -0.63; Zn 2.02 -1.27 0.64; Zn 0.96 -0.03 -2.47; O -0.69 -1.31 -2.28; O 2.21 -0.93 -1.30; O 1.88 0.19 1.98; O -2.32 1.30 -0.76; O -2.04 -1.46 1.18; O -1.26 1.17 2.43; O 0.54 1.87 -2.31; O 0.91 -2.90 0.54; Zn -0.51 -2.47 1.86; O 0.34 3.11 1.06; Zn -2.61 1.81 1.12; In 0.35 -3.09 -1.50", "formation_energy_eV": {"r²SCAN": 0.85, "HSE06": 0.66, "DD-PBE0": 0.26, "HISS": 0.23, "HSE06, relaxed": 0.63}}, {"hydrogen_is": "H on metal", "hydrogen": [{"nearest_O_Å": 2.709, "its_metals": "Zn at 1.62 Å (3 O), Zn at 2.02 Å (4 O)", "Bader_charge_e": -0.44}], "H's_wavenumbers_cm⁻¹": [1498, 793, 607], "film's_change": {"furthest_move": "O by 0.88 Å", "move_over_0.5_Å": "1 O", "bonds_broken": "1 Zn–O"}, "atoms_within_3.5_Å_xyz": "H 0.00 0.00 0.00; Zn 0.23 1.24 1.03; Zn -1.82 -0.54 -0.67; Zn 1.98 -1.23 0.59; O 1.89 0.22 1.93; O 2.15 -0.94 -1.36; Zn 0.93 -0.01 -2.56; O -0.71 -1.28 -2.33; O -2.06 -1.43 1.14; O -2.29 1.32 -0.79; O -1.29 1.21 2.40; O 0.89 -2.87 0.50; O 0.54 1.89 -2.33; Zn -0.53 -2.44 1.81; O 0.33 3.14 1.03; Zn -2.63 1.84 1.07; In 0.34 -3.05 -1.54", "formation_energy_eV": {"r²SCAN": 0.86, "HSE06": 0.67, "DD-PBE0": 0.27, "HISS": 0.23, "HSE06, relaxed": 0.64}}], "level_(+1/−1)_with_H⁻_alone_at_−1,_from_the_conduction_edge_eV": {"r²SCAN": 0.99, "HSE06": 0.8, "DD-PBE0": 0.41, "HISS": 0.42, "HSE06, relaxed": 0.77}, "methods_agree_on_its_sign": true, "lowest_hydroxyls_beside_two_trapped_electrons_at_charge_−1,_from_405_starts": [{"hydrogen_is": "a hydroxyl", "hydrogen": [{"nearest_O_Å": 0.984, "next_O_Å": 1.86, "between_those_O_Å": 2.79, "nearest_O's_metals": "Zn at 2.02 Å (4 O), Zn at 2.14 Å (3 O), In at 2.16 Å (5 O)", "Bader_charge_e": 0.6}], "trapped_electrons": {"of_the_highest_filled_level": "In with 3 O has 22% (and gains 0.72 e), Zn with 3 O has 18% (and gains 0.36 e)", "closest_of_those_metals": "In–Zn at 2.45 Å, against 2.67 in the perfect film"}, "H's_wavenumbers_cm⁻¹": [3345, 1014, 903], "film's_change": {"furthest_move": "O by 1.40 Å", "move_over_0.5_Å": "3 O, 1 Zn and 1 In", "bonds_broken": "2 In–O and 2 Zn–O", "bonds_made": "1 Zn–O"}, "atoms_within_3.5_Å_xyz": "H 0.00 0.00 0.00; O 0.16 0.78 0.58; O 0.14 -1.74 -0.64; Ga 1.96 -1.44 -0.59; Zn 2.00 1.62 0.58; Zn -0.13 0.21 2.63; In -0.93 2.47 -0.20; O 2.53 0.31 -0.72; O -2.44 0.98 -0.37; Zn -0.56 -2.45 1.10; O -1.45 -1.08 2.19; Zn -2.86 0.02 1.33; Zn -2.74 -0.03 -2.12", "formation_energy_eV": {"r²SCAN": 0.73, "HSE06": 0.5, "DD-PBE0": 0.13, "HISS": 0.24, "HSE06, relaxed": 0.46}, "notes": ["Here, in r²SCAN, the highest filled level lies over the conduction edge or within 0.3 eV of it, so in a larger cell the band may take its electrons."]}, {"hydrogen_is": "a hydroxyl", "hydrogen": [{"nearest_O_Å": 0.985, "next_O_Å": 1.94, "between_those_O_Å": 2.91, "nearest_O's_metals": "Zn at 2.03 Å (4 O), Zn at 2.04 Å (4 O), Zn at 2.14 Å (4 O)", "Bader_charge_e": 0.61}], "trapped_electrons": {"of_the_highest_filled_level": "In with 5 O has 19% (and gains 0.62 e), In with 4 O has 12% (and gains 0.37 e)", "closest_of_those_metals": "In–In at 2.94 Å, against 3.75 in the perfect film"}, "H's_wavenumbers_cm⁻¹": [3368, 1014, 948], "film's_change": {"furthest_move": "O by 1.45 Å", "move_over_0.5_Å": "3 O, 1 Zn and 1 In", "bonds_broken": "1 In–O and 2 Zn–O", "bonds_made": "1 Zn–O"}, "atoms_within_3.5_Å_xyz": "H 0.00 0.00 0.00; O 0.65 -0.58 0.46; O -1.01 1.50 -0.71; Zn -0.43 -2.42 0.36; Zn 0.87 0.22 2.32; Zn 2.43 -0.32 -0.49; O -2.12 -1.72 -0.22; Zn -0.47 2.57 0.87; O -0.66 1.42 2.52; Ga -2.85 1.32 -0.78; Zn -0.32 2.32 -2.31; O 2.15 -1.35 -2.10; Zn -2.34 -1.38 -2.00; O 2.98 1.46 -0.82; O -1.08 -2.38 2.20", "formation_energy_eV": {"r²SCAN": 0.78, "HSE06": 0.44, "DD-PBE0": 0.08, "HISS": 0.23, "HSE06, relaxed": 0.41}, "notes": ["Here, in r²SCAN, the highest filled level lies over the conduction edge or within 0.3 eV of it, so in a larger cell the band may take its electrons."]}, {"hydrogen_is": "a hydroxyl", "hydrogen": [{"nearest_O_Å": 1.005, "next_O_Å": 1.58, "between_those_O_Å": 2.58, "nearest_O's_metals": "Zn at 1.94 Å (4 O), Zn at 2.01 Å (3 O)", "Bader_charge_e": 0.6}], "trapped_electrons": {"of_the_highest_filled_level": "In with 4 O has 22% (and gains 0.69 e), Zn with 3 O has 17% (and gains 0.38 e)", "closest_of_those_metals": "In–Zn at 2.58 Å, against 3.40 in the perfect film"}, "H's_wavenumbers_cm⁻¹": [2900, 1205, 1014], "film's_change": {"furthest_move": "O by 1.79 Å", "move_over_0.5_Å": "2 O and 2 Zn", "bonds_broken": "1 In–O and 3 Zn–O", "bonds_made": "2 Zn–O"}, "atoms_within_3.5_Å_xyz": "H 0.00 0.00 0.00; O 0.62 0.50 -0.61; O -1.02 -0.93 0.77; Zn -0.82 0.60 -2.02; Zn 0.63 -1.85 1.30; Zn 1.30 1.94 0.49; O -0.22 1.80 1.85; Zn -0.71 0.06 2.53; Zn -1.95 -1.93 -0.87; O -2.59 -0.20 -1.49; O 1.99 -2.24 -0.10; Zn 3.04 -0.59 -0.03; Zn -1.67 2.53 0.83; O 1.00 -0.79 2.99; Zn -2.94 -0.61 1.26; O 0.40 -0.59 -3.20; O 2.93 0.90 1.26; In 1.47 -2.19 -2.17; O -0.44 -2.99 -1.67", "formation_energy_eV": {"r²SCAN": 0.86, "HSE06": 0.63, "DD-PBE0": 0.25, "HISS": 0.34, "HSE06, relaxed": 0.59}, "notes": ["Here, in r²SCAN, the highest filled level lies over the conduction edge or within 0.3 eV of it, so in a larger cell the band may take its electrons."]}], "that_level_with_the_lower_of_H⁻_and_a_hydroxyl_beside_two_trapped_electrons_eV": {"r²SCAN": 0.93, "HSE06": 0.69, "DD-PBE0": 0.32, "HISS": 0.42, "HSE06, relaxed": 0.66}, "methods_agree_on_that_one's_sign": true, "note_on_it": "In r²SCAN it rests on a shallow trap, whose electrons the band may take in a larger cell.", "notes": ["The defect was undone at 37 minima of charge +1, and the film gained under 0.05 eV at each."], "run_times": ["rough r²SCAN relaxations of a search, in our DFT code, 175 runs (156 to 157 atoms): 123 to 4,415 s each on 4 vCPUs (AMD EPYC, Intel Xeon).", "r²SCAN single points at the search's sites, with the search for lower states, in our DFT code, 4 runs (157 atoms): 50 to 111 s each on one H200.", "r²SCAN relaxation and single point, in our DFT code, 10 runs (156 to 157 atoms): 13 to 22 s each on one H200.", "single points in HSE06, DD-PBE0, HISS, with the search for lower states, in our DFT code, 21 runs (156 to 157 atoms): 35 to 60 s each on one H200.", "HSE06 relaxation and single point, in our DFT code, 10 runs (156 to 157 atoms): 19 to 30 s each on one H200.", "rough r²SCAN relaxations of a search, in our DFT code (156 atoms): 44 s on 8 vCPUs (AMD EPYC).", "single points in r²SCAN, HSE06, DD-PBE0, HISS, with the search for lower states, in our DFT code (156 atoms): 111 s on one H200.", "single points in HSE06, with the search for lower states, in our DFT code (156 atoms): 31 s on one H200.", "the whole cell's rough r²SCAN force constants, by finite differences, in our DFT code, 18 runs (157 atoms): 111 to 171 s each on one H200.", "r²SCAN saddle search and single point, in our DFT code, 11 runs (157 atoms): 13 to 20 s each on one H200.", "HSE06 saddle search and single point, in our DFT code, 10 runs (157 atoms): 24 to 40 s each on one H200.", "the molecule H₂ in each method, in our DFT code (2 atoms): 51 s on one H200.", "r²SCAN force constants by finite differences, in our DFT code, 9 runs (157 atoms): 10 to 19 s each on one H200.", "r²SCAN relaxation and single point, in our DFT code, 3 runs (157 atoms): 167 to 181 s each on 8 vCPUs (AMD EPYC).", "single points in HSE06, DD-PBE0, HISS, with the search for lower states, in our DFT code, 3 runs (157 atoms): 39 to 56 s each on one H100.", "HSE06 relaxation and single point, in our DFT code, 3 runs (157 atoms): 24 to 26 s each on one H100.", "r²SCAN force constants by finite differences, in our DFT code, 3 runs (157 atoms): 329 to 968 s each on 8 vCPUs (AMD EPYC, Intel Xeon)."]}